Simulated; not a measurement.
{"material": "amorphous SiO₂/largely crystalline HfO₂ with an oxide layer of 75% Tb and 25% P", "family": "dipole layers between amorphous silica and largely crystalline hafnia", "design": {"dopant": "Tb", "codopant": "P", "share": 25}, "added_cations_1e14_per_cm2": {"P": 1.81, "Tb": 5.44}, "method": "Learned potentials made this structure. NEP89 quenched the two films, and PET-MAD relaxed them, and then, with every mass set to 25 u, melted the middle of the stack at 5000 K, held it at 3200 K for 4.5 ps, cooled it to 1400 K in 9 ps and then to 100 K, and relaxed it. r²SCAN in our DFT code at 500 eV (PAW, Γ point, dipole correction) then relaxed it for up to 12 steps, towards 0.12 eV/Å. Atoms tagged 0 stayed where the potentials put them, and those tagged 2 moved as one body. The undoped stacks' and crystalline oxides' values were calculated beforehand in our DFT code, with the same PAW files. A threshold shift is the vacuum step of a blank, which is the same stack with a layer of HfO₂, less this stack's. The learned potential is poor for open 4f shells, so it melted Y in place of Tb, and only the DFT relaxation tells the two apart. There Tb is trivalent, with its 4f electrons held in the core, so their levels are left out of the gap. In trials with P alone, no chain of bonds joined the silica to the hafnia in 3 of 16 cells. The shift of such a cell is that of two separate faces with the oxide between them, and not of a bonded gate stack.", "check_against_measurements": "This method missed its check: for six elements, differences between mean shifts were 0.32 V off, where 0.25 was allowed and predicting no change gives 0.44. That supports a large change's direction, and not its size. The other quantities are unchecked. No measured shift was compared for P. No measured shift was compared for Tb.", "limits": "There is no silicon channel, gate metal or fixed charge, and the layer was put at the interface by hand. The potentials have no explicit long-range electrostatics. PET-MAD's energies favour large dipoles more than r²SCAN's do, so it probably exaggerates differences between layers. The slab's free faces can set its gap. The melt's height is fixed by an assumed volume for each oxide, which the added thickness mostly repeats.", "note": "This is one small glass. Its step scatters from glass to glass by 0.6 to 1.2 V, depending on the layer, so only the mean of many is a prediction. A state's shares are as our DFT code divides it among the atoms, and another division would give other shares.", "caution": "Some of these results are doubtful; see the notes after them.", "zero_of_the_shifts": "The blank only adds HfO₂ to HfO₂, which should shift nothing, yet its vacuum step lies 0.26 ± 0.05 V from that of the stack with no layer, for an unknown cause. So the zero of these shifts is unsure by about that much, and those from the blank were mostly more negative than the measured ones.", "threshold_shift_of_all_cells_V": {"mean": -0.314, "standard_error": 0.079, "cells": 126, "mean_from_the_stack_with_no_layer": -0.048}, "r2SCAN": {"vacuum_step_hafnia_less_silica_eV": -1.406, "slab_gap_eV": 4.086, "highest_filled_state_shares": {"O": 0.95, "Si": 0.01, "Hf": 0.02, "Tb": 0.02, "P": 0.0}, "lowest_empty_state_shares": {"O": 0.4, "Si": 0.0, "Hf": 0.6, "Tb": 0.0, "P": 0.0}, "threshold_shift_V": -0.138, "largest_force_left_eV_per_angstrom": 0.103, "dopants": {"P": {"effective_coordination_number": 3.97, "oxygen_bond_angstrom": 1.536, "share_of_its_oxygens_on_Si": 0.0, "share_of_its_oxygens_on_Hf": 0.75}, "Tb": {"effective_coordination_number": 5.5, "oxygen_bond_angstrom": 2.318, "share_of_its_oxygens_on_Si": 0.46, "share_of_its_oxygens_on_Hf": 0.46}}, "Si_O_Si_bridges": 44, "oxygens_on_one_Si": 9, "O_O_bonds": 0}, "structure_from_the_learned_potentials": {"cell_angstrom": [10.5, 10.5, 29.0], "elements": "O Si Si Si O O O Si O O O O O O O Si O O Si Si O O Si O O Si O O Si O Si O Si O Si O O O Si O O O O O Si Si O O O Si O O O O Si O O Si O O O O O Si O Si O Si Si Si O O O O O Hf O Hf O O Hf Hf Hf Hf Hf O O O Hf O O O O Hf O Hf O O O O O O O O O O O O O Hf O Hf Hf O Hf Hf O O O O Hf Hf O O O Hf O O Hf O Hf Hf Hf O O O Hf O O O O Hf O O Tb O Tb O O Tb O O O O Tb O O Tb O Tb O O O P O P", "tags": "1110101001101010110001001000111010000111111011110110101010000101001110101111211111112121212222212212122212221221222111112111222111222211221221211111111111111111111111", "positions_angstrom": [[3.115, 7.75, 12.261], [6.212, 9.573, 10.196], [1.798, 6.932, 11.837], [6.634, 8.382, 7.288], [2.21, 2.172, 13.91], [3.826, 2.789, 8.603], [7.552, 9.923, 11.026], [9.465, 2.589, 8.056], [0.504, 2.255, 7.592], [5.546, 6.89, 12.925], [1.294, 7.337, 10.328], [0.215, 10.23, 7.549], [5.293, 8.396, 10.824], [9.564, 5.928, 5.868], [5.313, 0.441, 10.333], [0.152, 10.073, 5.914], [0.594, 2.631, 11.54], [6.18, 2.88, 10.508], [8.408, 1.641, 5.619], [4.251, 2.934, 7.063], [5.741, 6.997, 7.29], [5.052, 9.419, 13.281], [5.97, 5.375, 7.211], [7.142, 5.053, 6.147], [6.789, 5.308, 11.254], [5.689, 0.572, 5.881], [8.088, 7.968, 6.744], [10.138, 7.206, 8.179], [10.466, 1.497, 10.605], [10.466, 4.378, 12.854], [5.988, 4.456, 10.16], [8.391, 1.663, 7.254], [3.304, 3.56, 9.914], [6.766, 9.087, 8.73], [2.854, 0.858, 5.926], [1.548, 0.157, 5.254], [4.211, 0.313, 5.211], [1.146, 0.779, 9.768], [10.342, 6.788, 9.763], [0.396, 7.14, 12.797], [4.37, 4.771, 10.276], [8.953, 8.903, 12.972], [1.776, 3.935, 9.92], [4.683, 4.481, 6.764], [9.304, 7.456, 12.355], [4.725, 8.177, 12.359], [8.271, 6.37, 13.073], [9.36, 2.164, 9.622], [3.076, 2.492, 6.002], [2.98, 1.791, 15.306], [10.254, 5.245, 10.318], [6.43, 4.784, 8.646], [9.217, 7.517, 10.729], [9.149, 4.119, 7.659], [6.713, 5.782, 12.815], [2.651, 0.53, 7.537], [2.064, 5.314, 11.9], [9.586, 7.378, 6.645], [9.504, 0.503, 5.22], [8.792, 3.213, 5.22], [6.974, 1.133, 5.03], [3.653, 2.488, 11.129], [6.045, 9.573, 6.375], [5.188, 1.788, 11.221], [5.433, 1.809, 6.917], [8.686, 4.574, 6.165], [9.863, 0.495, 11.723], [8.465, 10.3, 12.29], [0.743, 4.342, 11.329], [1.196, 0.878, 8.171], [7.88, 0.832, 13.336], [10.424, 8.464, 5.748], [8.477, 3.25, 20.23], [9.626, 0.616, 15.489], [1.555, 2.719, 20.301], [8.479, 6.277, 17.506], [10.221, 1.457, 22.155], [3.434, 4.057, 19.912], [3.578, 0.076, 18.258], [7.476, 5.992, 19.217], [1.784, 1.588, 18.449], [10.347, 3.883, 19.782], [10.195, 9.328, 19.718], [6.694, 8.987, 19.744], [6.721, 5.236, 23.543], [9.488, 7.218, 15.918], [4.972, 9.188, 23.908], [10.487, 2.546, 18.299], [4.972, 7.82, 22.437], [2.845, 7.985, 18.157], [3.216, 3.985, 21.957], [6.72, 6.704, 22.149], [10.224, 3.985, 21.96], [10.22, 5.234, 23.546], [3.218, 1.456, 22.152], [5.316, 1.667, 18.276], [4.968, 3.938, 23.908], [1.473, 9.184, 23.909], [6.639, 6.78, 16.155], [10.22, 6.704, 22.153], [3.433, 2.746, 18.341], [1.472, 3.938, 23.92], [1.47, 1.127, 23.97], [8.47, 1.131, 23.969], [2.55, 5.202, 14.508], [8.467, 6.382, 23.967], [6.728, 3.983, 21.96], [4.972, 1.129, 23.962], [1.743, 5.201, 19.712], [4.971, 2.57, 22.436], [6.728, 9.233, 21.954], [9.711, 9.321, 16.418], [1.47, 7.819, 22.434], [1.469, 6.381, 23.967], [8.471, 7.821, 22.435], [1.241, 6.681, 18.505], [10.067, 5.374, 18.455], [4.061, 5.476, 16.57], [9.435, 10.389, 18.177], [1.405, 7.984, 20.268], [10.22, 10.481, 23.54], [3.082, 9.187, 19.757], [5.03, 2.661, 20.341], [4.844, 5.35, 20.014], [3.222, 6.705, 22.153], [6.723, 10.484, 23.539], [10.223, 9.234, 21.953], [7.347, 8.325, 17.844], [6.613, 4.396, 19.894], [8.498, 8.405, 20.37], [1.47, 2.572, 22.444], [8.472, 2.574, 22.442], [3.22, 10.481, 23.539], [8.476, 3.939, 23.918], [1.42, 10.489, 19.688], [10.175, 7.946, 18.272], [3.219, 5.233, 23.544], [6.724, 1.455, 22.149], [6.112, 3.524, 18.168], [4.972, 6.381, 23.97], [8.474, 9.188, 23.91], [3.123, 9.217, 16.449], [3.22, 9.233, 21.952], [4.897, 8.314, 20.244], [8.863, 2.2, 16.818], [3.145, 7.492, 15.363], [5.986, 0.432, 14.504], [1.18, 9.365, 16.319], [8.069, 4.561, 16.632], [10.45, 2.078, 13.79], [1.875, 1.708, 16.464], [6.147, 4.617, 13.807], [1.578, 5.952, 16.587], [3.729, 0.332, 15.324], [10.417, 5.409, 14.759], [5.276, 1.832, 12.826], [4.217, 2.889, 15.297], [3.808, 3.671, 13.255], [6.463, 1.572, 16.557], [5.932, 4.398, 16.074], [7.457, 9.19, 15.54], [5.23, 8.904, 16.589], [9.985, 3.379, 15.332], [6.604, 8.288, 16.442], [6.359, 0.308, 19.273], [2.914, 6.023, 15.754]]}, "structure_after_r2SCAN": {"cell_angstrom": [10.5, 10.5, 29.0], "elements": "O Si Si Si O O O Si O O O O O O O Si O O Si Si O O Si O O Si O O Si O Si O Si O Si O O O Si O O O O O Si Si O O O Si O O O O Si O O Si O O O O O Si O Si O Si Si Si O O O O O Hf O Hf O O Hf Hf Hf Hf Hf O O O Hf O O O O Hf O Hf O O O O O O O O O O O O O Hf O Hf Hf O Hf Hf O O O O Hf Hf O O O Hf O O Hf O Hf Hf Hf O O O Hf O O O O Hf O O Tb O Tb O O Tb O O O O Tb O O Tb O Tb O O O P O P", "tags": "1110101001101010110001001000111010000111111011110110101010000101001110101111211111112121212222212212122212221221222111112111222111222211221221211111111111111111111111", "positions_angstrom": [[3.165, 7.892, 12.22], [6.278, 9.629, 10.192], [1.86, 7.062, 11.792], [6.634, 8.382, 7.288], [2.335, 2.506, 13.808], [3.826, 2.789, 8.603], [7.645, 9.983, 10.974], [9.465, 2.589, 8.056], [0.504, 2.255, 7.592], [5.548, 6.923, 12.886], [1.339, 7.436, 10.283], [0.215, 10.23, 7.549], [5.371, 8.458, 10.835], [9.564, 5.928, 5.868], [5.377, 0.495, 10.349], [0.152, 10.073, 5.914], [0.589, 2.759, 11.486], [6.237, 2.933, 10.524], [8.408, 1.641, 5.619], [4.251, 2.934, 7.063], [5.741, 6.997, 7.29], [5.146, 9.495, 13.283], [5.97, 5.375, 7.211], [7.142, 5.053, 6.147], [6.866, 5.419, 11.183], [5.689, 0.572, 5.881], [8.088, 7.968, 6.744], [10.138, 7.206, 8.179], [10.504, 1.576, 10.593], [10.562, 4.529, 12.836], [6.037, 4.496, 10.169], [8.391, 1.663, 7.254], [3.344, 3.58, 9.914], [6.766, 9.087, 8.73], [2.854, 0.858, 5.926], [1.548, 0.157, 5.254], [4.211, 0.313, 5.211], [1.181, 0.838, 9.766], [10.384, 6.866, 9.754], [0.466, 7.284, 12.756], [4.418, 4.781, 10.334], [9.02, 9.033, 12.957], [1.84, 4.028, 9.917], [4.683, 4.481, 6.764], [9.373, 7.6, 12.326], [4.781, 8.27, 12.358], [8.323, 6.524, 13.019], [9.36, 2.182, 9.619], [3.076, 2.492, 6.002], [3.107, 2.133, 15.199], [10.301, 5.331, 10.297], [6.43, 4.784, 8.646], [9.277, 7.628, 10.706], [9.149, 4.119, 7.659], [6.801, 5.902, 12.738], [2.651, 0.53, 7.537], [2.135, 5.448, 11.855], [9.586, 7.378, 6.645], [9.504, 0.503, 5.22], [8.792, 3.213, 5.22], [6.974, 1.133, 5.03], [3.684, 2.506, 11.111], [6.045, 9.573, 6.375], [5.228, 1.846, 11.228], [5.433, 1.809, 6.917], [8.686, 4.574, 6.165], [9.955, 0.563, 11.713], [8.534, 10.414, 12.243], [0.806, 4.455, 11.301], [1.196, 0.878, 8.171], [7.92, 0.98, 13.227], [10.424, 8.464, 5.748], [8.68, 3.644, 20.13], [9.706, 0.909, 15.39], [1.753, 3.164, 20.182], [8.618, 6.61, 17.364], [10.415, 1.942, 22.028], [3.612, 4.494, 19.774], [3.782, 0.487, 18.143], [7.688, 6.349, 19.112], [1.974, 2.024, 18.342], [10.534, 4.311, 19.652], [10.375, 9.775, 19.594], [6.883, 9.4, 19.628], [6.915, 5.721, 23.416], [9.665, 7.536, 15.837], [5.167, 9.673, 23.781], [10.674, 2.963, 18.202], [5.167, 8.305, 22.311], [3.014, 8.403, 18.022], [3.411, 4.47, 21.831], [6.915, 7.189, 22.022], [10.419, 4.47, 21.834], [10.415, 5.719, 23.419], [3.413, 1.941, 22.025], [5.476, 2.011, 18.151], [5.162, 4.424, 23.781], [1.668, 9.67, 23.782], [6.767, 7.11, 16.058], [10.414, 7.189, 22.026], [3.628, 3.178, 18.207], [1.667, 4.423, 23.793], [1.664, 1.612, 23.843], [8.665, 1.616, 23.842], [2.671, 5.523, 14.417], [8.662, 6.868, 23.84], [6.922, 4.468, 21.833], [5.166, 1.614, 23.835], [1.919, 5.637, 19.591], [5.166, 3.055, 22.31], [6.923, 9.718, 21.828], [9.855, 9.638, 16.318], [1.664, 8.304, 22.308], [1.664, 6.866, 23.84], [8.666, 8.306, 22.308], [1.402, 7.108, 18.39], [10.249, 5.802, 18.33], [4.238, 5.82, 16.431], [9.577, 10.813, 18.052], [1.588, 8.425, 20.142], [10.415, 10.966, 23.414], [3.269, 9.607, 19.615], [5.206, 3.105, 20.22], [5.048, 5.751, 19.77], [3.417, 7.19, 22.026], [6.918, 10.97, 23.412], [10.417, 9.719, 21.827], [7.481, 8.673, 17.736], [6.805, 4.76, 19.757], [8.689, 8.838, 20.244], [1.664, 3.057, 22.317], [8.667, 3.059, 22.315], [3.414, 10.966, 23.412], [8.67, 4.424, 23.792], [1.605, 10.913, 19.539], [10.368, 8.401, 18.155], [3.414, 5.718, 23.417], [6.919, 1.94, 22.023], [6.434, 3.802, 18.042], [5.167, 6.866, 23.843], [8.669, 9.673, 23.784], [3.254, 9.545, 16.283], [3.414, 9.718, 21.826], [5.081, 8.754, 20.12], [8.989, 2.476, 16.787], [3.307, 7.818, 15.225], [6.088, 0.616, 14.464], [1.322, 9.679, 16.118], [8.277, 4.927, 16.447], [10.573, 2.298, 13.746], [2.007, 2.041, 16.364], [6.299, 4.716, 13.72], [1.765, 6.311, 16.512], [3.827, 0.666, 15.191], [10.573, 5.622, 14.749], [5.318, 1.973, 12.822], [4.316, 3.238, 15.218], [3.942, 3.974, 13.128], [6.55, 1.864, 16.434], [6.079, 4.671, 15.964], [7.65, 9.475, 15.43], [5.402, 9.29, 16.411], [10.173, 3.606, 15.334], [6.757, 8.616, 16.327], [6.58, 0.72, 19.162], [3.073, 6.356, 15.64]]}, "notes_on_the_results": {"known_limit": "Where our DFT code holds a lanthanide's 4f shell in the core, it uses pslibrary's PAW files with an added f projector. That projector was set by agreement with VASP, so a repeat in VASP isn't wholly independent. "}, "run_times": ["melt and quench of 2 cells with the learned potential PET-MAD, 64 runs (166 atoms): 2,420 to 5,360 s each on 4 vCPUs (AMD EPYC, Intel Xeon).", "r²SCAN relaxation in our DFT code, 128 runs (166 atoms): 146 to 1,028 s each on 16 vCPUs (AMD EPYC, Intel Xeon).", "HSE06 single point in our DFT code, 4 runs (166 atoms): 544 to 955 s each on 16 vCPUs (AMD EPYC, Intel Xeon)."]}